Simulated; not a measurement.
{"material": "amorphous SiO₂/largely crystalline HfO₂ with an oxide layer of 75% Ba and 25% Ag", "family": "dipole layers between amorphous silica and largely crystalline hafnia", "design": {"dopant": "Ba", "codopant": "Ag", "share": 25}, "added_cations_1e14_per_cm2": {"Ag": 1.81, "Ba": 5.44}, "method": "Learned potentials made this structure. NEP89 quenched the two films, and PET-MAD relaxed them, and then, with every mass set to 25 u, melted the middle of the stack at 5000 K, held it at 3200 K for 4.5 ps, cooled it to 1400 K in 9 ps and then to 100 K, and relaxed it. r²SCAN at 500 eV (PAW, Γ point, dipole correction) then relaxed it for up to 12 steps, towards 0.12 eV/Å. Atoms tagged 0 stayed where the potentials put them, and those tagged 2 moved as one body. The undoped stacks' and crystalline oxides' values were calculated beforehand in the DFT code, with the same PAW files. A threshold shift is the vacuum step of a blank, which is the same stack with a layer of HfO₂, less this stack's.", "check_against_measurements": "This method missed its check: for six elements, differences between mean shifts were 0.32 V off, where 0.25 was allowed and predicting no change gives 0.44. That supports a large change's direction, and not its size. The other quantities are unchecked. No measured shift was compared for Ag. No measured shift was compared for Ba.", "limits": "There is no silicon channel, gate metal or fixed charge, and the layer was put at the interface by hand. The potentials have no explicit long-range electrostatics. PET-MAD's energies favour large dipoles more than r²SCAN's do, so it probably exaggerates differences between layers. The slab's free faces can set its gap. The melt's height is fixed by an assumed volume for each oxide, which the added thickness mostly repeats.", "note": "This is one small glass. Its step scatters from glass to glass by 0.6 to 1.2 V, depending on the layer, so only the mean of many is a prediction. A state's shares are as the DFT code divides it among the atoms, and another division would give other shares.", "zero_of_the_shifts": "The blank only adds HfO₂ to HfO₂, which should shift nothing, yet its vacuum step lies 0.26 ± 0.05 V from that of the stack with no layer, for an unknown cause. So the zero of these shifts is unsure by about that much, and those from the blank were mostly more negative than the measured ones.", "threshold_shift_of_all_cells_V": {"mean": -1.365, "standard_error": 0.095, "cells": 126, "mean_from_the_stack_with_no_layer": -1.102}, "r2SCAN": {"vacuum_step_hafnia_less_silica_eV": -0.229, "slab_gap_eV": 3.82, "highest_filled_state_shares": {"Si": 0.0, "O": 0.92, "Hf": 0.04, "Ba": 0.0, "Ag": 0.03}, "lowest_empty_state_shares": {"Si": 0.07, "O": 0.54, "Hf": 0.1, "Ba": 0.05, "Ag": 0.24}, "threshold_shift_V": -1.012, "largest_force_left_eV_per_angstrom": 0.401, "dopants": {"Ag": {"effective_coordination_number": 2.7, "oxygen_bond_angstrom": 2.273, "share_of_its_oxygens_on_Si": 0.67, "share_of_its_oxygens_on_Hf": 0.5}, "Ba": {"effective_coordination_number": 5.77, "oxygen_bond_angstrom": 2.765, "share_of_its_oxygens_on_Si": 0.61, "share_of_its_oxygens_on_Hf": 0.48}}, "Si_O_Si_bridges": 38, "oxygens_on_one_Si": 20, "O_O_bonds": 0}, "structure_from_the_learned_potentials": {"cell_angstrom": [10.5, 10.5, 29.0], "elements": "Si Si O O O O Si Si O Si Si Si O O Si O O O O O Si Si Si O Si Si O O Si Si O Si O O O O O Si Si O O O O O O O O O O O Si O Si O O O Si O O O Si O O O O O O O O Si Si O O O O O Hf Hf Hf O O O Hf O O O O O Hf O Hf O Hf O O O O Hf O O Hf O Hf Hf Hf O O Hf Hf O Hf O O O O O Hf O O O O O Hf Hf Hf O Hf O Hf O O O O O O Hf O O O O O Hf O Hf O O Ba Ba Ag Ag O Ba O O O O Ba Ba Ba", "tags": "111011101000100000101010100111110001000011100110010010100101111001100101112111111212122221212121122212221112112222121112212121122211112222221121111111111111111", "positions_angstrom": [[0.136, 0.111, 10.639], [8.096, 1.09, 9.046], [1.951, 5.755, 9.432], [2.651, 1.291, 7.045], [2.284, 8.142, 17.035], [10.158, 9.067, 10.71], [4.322, 8.551, 14.854], [8.625, 1.405, 5.936], [9.674, 6.618, 11.291], [2.862, 2.906, 6.976], [1.826, 6.92, 8.329], [10.411, 3.842, 5.886], [7.252, 6.0, 13.408], [6.499, 3.457, 7.209], [7.624, 4.631, 7.253], [4.256, 3.054, 6.054], [7.015, 5.874, 6.429], [8.949, 10.359, 5.513], [8.494, 8.563, 12.583], [7.37, 8.236, 5.388], [0.724, 7.96, 16.547], [3.783, 0.12, 7.083], [2.627, 4.276, 9.827], [3.461, 9.398, 6.052], [8.968, 8.019, 11.125], [7.291, 8.768, 8.594], [8.755, 1.414, 7.579], [7.346, 3.691, 14.896], [9.579, 10.464, 15.803], [6.949, 2.152, 11.699], [9.552, 0.895, 17.094], [4.03, 5.358, 14.967], [2.096, 7.242, 5.183], [6.136, 8.044, 7.704], [7.091, 1.838, 5.45], [2.646, 4.5, 14.932], [9.135, 4.276, 6.799], [0.604, 6.722, 5.67], [6.324, 7.329, 6.24], [3.176, 3.6, 8.434], [0.287, 0.652, 12.162], [3.915, 3.465, 18.427], [7.314, 2.151, 10.044], [7.843, 4.937, 8.817], [9.776, 2.42, 5.304], [7.668, 8.066, 10.032], [1.605, 8.37, 8.967], [1.421, 3.504, 6.469], [3.222, 7.095, 7.505], [8.277, 1.53, 12.409], [3.409, 7.758, 6.027], [8.639, 8.682, 7.635], [6.689, 4.48, 13.684], [4.869, 7.239, 5.518], [3.232, 8.821, 10.982], [10.0, 7.893, 5.405], [8.78, 8.806, 5.986], [1.601, 0.202, 9.965], [7.026, 10.352, 8.842], [6.921, 3.769, 12.165], [9.773, 1.635, 13.073], [5.044, 4.69, 13.867], [1.512, 3.384, 10.531], [5.224, 0.85, 6.858], [3.758, 9.966, 8.544], [9.766, 0.853, 14.489], [3.85, 4.498, 10.834], [0.204, 5.249, 5.049], [0.657, 6.54, 7.287], [2.625, 9.46, 9.632], [5.748, 2.313, 6.337], [9.487, 0.904, 9.861], [4.651, 9.295, 16.29], [8.916, 2.29, 19.405], [7.894, 2.436, 23.945], [3.855, 6.961, 14.7], [7.788, 4.031, 19.794], [7.587, 0.653, 19.632], [5.113, 5.126, 18.405], [7.462, 7.117, 15.959], [5.673, 8.645, 13.955], [2.644, 5.941, 23.939], [2.297, 7.473, 19.082], [10.336, 2.439, 23.888], [6.818, 0.202, 17.868], [7.896, 5.935, 23.94], [2.637, 9.44, 23.943], [10.29, 7.692, 21.931], [9.04, 7.688, 23.518], [6.866, 4.171, 18.078], [6.454, 9.436, 22.418], [6.539, 2.336, 20.285], [9.041, 0.685, 23.52], [1.174, 8.927, 20.15], [7.567, 4.183, 22.128], [4.478, 5.055, 16.486], [5.675, 7.213, 17.947], [3.788, 0.688, 23.518], [5.04, 0.686, 21.933], [7.569, 0.684, 22.132], [2.715, 10.281, 16.4], [5.04, 7.686, 21.931], [3.788, 7.689, 23.515], [3.79, 4.188, 23.52], [2.634, 3.613, 16.891], [6.401, 9.552, 20.337], [0.269, 7.011, 15.365], [1.204, 5.941, 22.412], [6.968, 8.621, 17.231], [6.477, 5.767, 20.214], [6.454, 5.935, 22.417], [7.568, 7.688, 22.13], [5.04, 4.187, 21.935], [10.291, 0.688, 21.932], [0.097, 7.651, 18.035], [10.337, 5.94, 23.885], [5.36, 7.794, 19.858], [9.423, 10.206, 19.613], [1.845, 0.338, 18.112], [2.318, 7.692, 22.124], [2.319, 0.691, 22.127], [1.21, 2.489, 20.199], [6.453, 2.434, 22.418], [0.793, 4.397, 19.403], [1.201, 9.441, 22.413], [2.982, 1.711, 16.059], [0.188, 1.289, 18.765], [10.332, 9.441, 23.887], [1.205, 2.44, 22.415], [2.643, 2.44, 23.944], [8.305, 9.454, 15.628], [3.783, 8.854, 19.401], [1.128, 6.18, 20.304], [8.048, 8.124, 18.749], [5.079, 9.436, 23.886], [9.041, 4.185, 23.515], [5.085, 2.436, 23.892], [5.086, 5.94, 23.891], [7.889, 9.437, 23.951], [2.319, 4.19, 22.128], [1.877, 5.324, 17.959], [9.803, 8.244, 19.811], [10.291, 4.186, 21.93], [7.46, 7.864, 14.131], [0.513, 9.557, 15.956], [9.427, 4.947, 19.089], [9.117, 5.028, 16.347], [3.832, 1.123, 19.742], [4.59, 10.278, 11.648], [7.04, 2.041, 16.451], [0.819, 3.035, 17.692], [1.292, 7.949, 12.925], [5.55, 1.539, 12.089], [10.399, 3.082, 13.093], [3.894, 6.288, 19.608], [2.985, 9.398, 14.435], [9.663, 4.219, 10.621], [2.724, 2.792, 12.729], [5.93, 5.677, 10.293]]}, "structure_after_r2SCAN": {"cell_angstrom": [10.5, 10.5, 29.0], "elements": "Si Si O O O O Si Si O Si Si Si O O Si O O O O O Si Si Si O Si Si O O Si Si O Si O O O O O Si Si O O O O O O O O O O O Si O Si O O O Si O O O Si O O O O O O O O Si Si O O O O O Hf Hf Hf O O O Hf O O O O O Hf O Hf O Hf O O O O Hf O O Hf O Hf Hf Hf O O Hf Hf O Hf O O O O O Hf O O O O O Hf Hf Hf O Hf O Hf O O O O O O Hf O O O O O Hf O Hf O O Ba Ba Ag Ag O Ba O O O O Ba Ba Ba", "tags": "111011101000100000101010100111110001000011100110010010100101111001100101112111111212122221212121122212221112112222121112212121122211112222221121111111111111111", "positions_angstrom": [[0.174, 0.059, 10.721], [8.156, 1.018, 9.022], [1.932, 5.774, 9.448], [2.651, 1.291, 7.045], [2.01, 7.862, 16.553], [10.234, 9.015, 10.89], [4.021, 8.37, 14.474], [8.625, 1.405, 5.936], [9.657, 6.55, 11.189], [2.862, 2.906, 6.976], [1.826, 6.92, 8.329], [10.411, 3.842, 5.886], [6.975, 5.877, 13.05], [6.499, 3.457, 7.209], [7.624, 4.631, 7.253], [4.256, 3.054, 6.054], [7.015, 5.874, 6.429], [8.949, 10.359, 5.513], [8.33, 8.487, 12.458], [7.37, 8.236, 5.388], [0.46, 7.673, 16.068], [3.783, 0.12, 7.083], [2.592, 4.274, 9.822], [3.461, 9.398, 6.052], [8.987, 7.974, 11.097], [7.291, 8.768, 8.594], [8.755, 1.414, 7.579], [7.1, 3.539, 14.589], [9.298, 10.212, 15.503], [6.831, 2.074, 11.495], [9.268, 0.54, 16.855], [3.769, 5.15, 14.603], [2.096, 7.242, 5.183], [6.136, 8.044, 7.704], [7.091, 1.838, 5.45], [2.379, 4.321, 14.474], [9.135, 4.276, 6.799], [0.604, 6.722, 5.67], [6.324, 7.329, 6.24], [3.176, 3.6, 8.434], [0.196, 0.908, 12.08], [3.602, 3.13, 17.95], [7.365, 2.13, 9.911], [7.843, 4.937, 8.817], [9.776, 2.42, 5.304], [7.71, 8.045, 9.982], [1.568, 8.393, 8.917], [1.421, 3.504, 6.469], [3.222, 7.095, 7.505], [8.103, 1.426, 12.26], [3.409, 7.758, 6.027], [8.639, 8.682, 7.635], [6.46, 4.355, 13.397], [4.869, 7.239, 5.518], [3.403, 8.504, 10.771], [10.0, 7.893, 5.405], [8.78, 8.806, 5.986], [1.716, 0.084, 10.198], [7.026, 10.352, 8.842], [6.748, 3.675, 11.892], [9.537, 1.675, 13.011], [4.819, 4.479, 13.547], [1.454, 3.379, 10.488], [5.224, 0.85, 6.858], [3.758, 9.966, 8.544], [9.516, 0.758, 14.321], [3.79, 4.515, 10.841], [0.204, 5.249, 5.049], [0.657, 6.54, 7.287], [2.68, 9.364, 9.634], [5.748, 2.313, 6.337], [9.542, 0.692, 9.775], [4.227, 9.178, 15.882], [8.679, 1.931, 19.08], [7.612, 2.089, 23.487], [3.642, 6.751, 14.333], [7.512, 3.674, 19.343], [7.338, 0.3, 19.249], [4.841, 4.768, 18.002], [7.349, 6.832, 15.625], [5.431, 8.467, 13.657], [2.362, 5.593, 23.481], [2.009, 7.145, 18.574], [10.054, 2.092, 23.43], [6.569, -0.163, 17.491], [7.614, 5.587, 23.482], [2.355, 9.092, 23.484], [10.007, 7.344, 21.473], [8.758, 7.341, 23.06], [6.555, 3.757, 17.648], [6.171, 9.088, 21.96], [6.257, 1.984, 19.834], [8.759, 0.338, 23.062], [0.908, 8.62, 19.678], [7.285, 3.835, 21.67], [4.174, 4.806, 16.11], [5.403, 6.924, 17.507], [3.506, 0.34, 23.06], [4.758, 0.339, 21.475], [7.287, 0.336, 21.674], [2.333, 10.076, 15.878], [4.758, 7.338, 21.473], [3.506, 7.342, 23.057], [3.508, 3.841, 23.062], [2.317, 3.344, 16.443], [6.112, 9.19, 19.878], [0.062, 6.738, 14.857], [0.922, 5.594, 21.954], [6.801, 8.259, 16.941], [6.173, 5.388, 19.749], [6.172, 5.588, 21.959], [7.286, 7.34, 21.672], [4.758, 3.839, 21.477], [10.009, 0.34, 21.474], [-0.177, 7.331, 17.54], [10.054, 5.593, 23.427], [5.03, 7.457, 19.419], [9.137, 9.793, 19.229], [1.607, 0.075, 17.652], [2.036, 7.344, 21.666], [2.037, 0.343, 21.668], [0.962, 2.155, 19.778], [6.171, 2.086, 21.96], [0.49, 4.05, 18.954], [0.919, 9.093, 21.955], [2.584, 1.503, 15.438], [-0.071, 0.878, 18.489], [10.05, 9.093, 23.429], [0.922, 2.092, 21.957], [2.36, 2.092, 23.486], [8.022, 9.231, 15.292], [3.475, 8.513, 18.963], [0.781, 5.891, 19.817], [7.806, 7.666, 18.44], [4.796, 9.088, 23.427], [8.759, 3.837, 23.057], [4.802, 2.088, 23.434], [4.804, 5.592, 23.433], [7.607, 9.089, 23.492], [2.037, 3.842, 21.67], [1.543, 5.03, 17.487], [9.587, 7.813, 19.39], [10.008, 3.838, 21.472], [7.238, 7.702, 13.88], [0.208, 9.283, 15.539], [9.134, 4.583, 18.62], [9.111, 4.654, 15.778], [3.629, 0.758, 19.246], [4.759, 9.963, 11.55], [6.747, 1.796, 16.174], [0.55, 2.709, 17.293], [1.434, 7.117, 12.514], [5.427, 1.423, 11.802], [9.927, 3.19, 13.188], [3.58, 5.944, 19.137], [2.684, 9.12, 13.914], [9.546, 4.113, 10.578], [2.842, 2.395, 12.522], [5.851, 5.772, 10.26]]}, "run_times": ["melt and quench of 2 cells with the learned potential PET-MAD, 64 runs (159 atoms): 2,078 to 5,082 s each on 4 vCPUs (AMD EPYC, Intel Xeon).", "r²SCAN relaxation, 126 runs (159 atoms): 127 to 819 s each on 16 vCPUs (AMD EPYC, Intel Xeon).", "HSE06 single point, 4 runs (159 atoms): 568 to 1,014 s each on 16 vCPUs (AMD EPYC, Intel Xeon)."]}